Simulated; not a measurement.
{"material": "amorphous SiO₂/largely crystalline HfO₂ with an oxide layer of 75% Li and 25% V", "family": "dipole layers between amorphous silica and largely crystalline hafnia", "design": {"dopant": "V", "codopant": "Li", "share": 75}, "added_cations_1e14_per_cm2": {"Li": 5.44, "V": 1.81}, "method": "Learned potentials made this structure. NEP89 quenched the two films, and PET-MAD relaxed them, and then, with every mass set to 25 u, melted the middle of the stack at 5000 K, held it at 3200 K for 4.5 ps, cooled it to 1400 K in 9 ps and then to 100 K, and relaxed it. r²SCAN at 500 eV (PAW, Γ point, dipole correction) then relaxed it for up to 12 steps, towards 0.12 eV/Å. Atoms tagged 0 stayed where the potentials put them, and those tagged 2 moved as one body. The undoped stacks' and crystalline oxides' values were calculated beforehand in the DFT code, with the same PAW files. A threshold shift is the vacuum step of a blank, which is the same stack with a layer of HfO₂, less this stack's.", "check_against_measurements": "This method missed its check: for six elements, differences between mean shifts were 0.32 V off, where 0.25 was allowed and predicting no change gives 0.44. That supports a large change's direction, and not its size. The other quantities are unchecked. No measured shift was compared for Li. No measured shift was compared for V.", "limits": "There is no silicon channel, gate metal or fixed charge, and the layer was put at the interface by hand. The potentials have no explicit long-range electrostatics. PET-MAD's energies favour large dipoles more than r²SCAN's do, so it probably exaggerates differences between layers. The slab's free faces can set its gap. The melt's height is fixed by an assumed volume for each oxide, which the added thickness mostly repeats.", "note": "This is one small glass. Its step scatters from glass to glass by 0.6 to 1.2 V, depending on the layer, so only the mean of many is a prediction. A state's shares are as the DFT code divides it among the atoms, and another division would give other shares.", "zero_of_the_shifts": "The blank only adds HfO₂ to HfO₂, which should shift nothing, yet its vacuum step lies 0.26 ± 0.05 V from that of the stack with no layer, for an unknown cause. So the zero of these shifts is unsure by about that much, and those from the blank were mostly more negative than the measured ones.", "threshold_shift_of_all_cells_V": {"mean": -0.813, "standard_error": 0.087, "cells": 126, "mean_from_the_stack_with_no_layer": -0.547}, "r2SCAN": {"vacuum_step_hafnia_less_silica_eV": -2.61, "slab_gap_eV": 1.388, "highest_filled_state_shares": {"Si": 0.05, "O": 0.92, "Hf": 0.0, "Li": 0.03, "V": 0.0}, "lowest_empty_state_shares": {"Si": 0.0, "O": 0.29, "Hf": 0.03, "Li": 0.0, "V": 0.67}, "threshold_shift_V": 0.468, "largest_force_left_eV_per_angstrom": 0.117, "dopants": {"Li": {"effective_coordination_number": 3.52, "oxygen_bond_angstrom": 1.978, "share_of_its_oxygens_on_Si": 0.5, "share_of_its_oxygens_on_Hf": 0.73}, "V": {"effective_coordination_number": 3.73, "oxygen_bond_angstrom": 1.7, "share_of_its_oxygens_on_Si": 0.38, "share_of_its_oxygens_on_Hf": 0.38}}, "Si_O_Si_bridges": 41, "oxygens_on_one_Si": 14, "O_O_bonds": 0}, "structure_from_the_learned_potentials": {"cell_angstrom": [10.5, 10.5, 28.0], "elements": "Si Si O O O Si O Si Si O O Si O O Si O O O O O O Si O O Si Si Si Si O O O Si O O O O Si O Si O O O O O Si O O O Si O O Si O Si O O Si O O O Si O Si O O O O O Si O Si O Hf O Hf O O O O O O O O O Hf Hf Hf Hf O O O O O O O Hf Hf Hf O O O O O Hf Hf O O O O Hf O Hf O O O Hf O Hf Hf O Hf O O Hf O O O O Hf Hf Hf O Hf O O O O O Hf O Hf O O O Li V Li Li O V Li O O O O Li O O Li O", "tags": "1101001110111000010010110100001001100010000000110111110001011111001110111111111111212121212221121122212222212222121221221212122121211121211112221111111111111111", "positions_angstrom": [[9.423, 8.251, 12.664], [5.794, 7.59, 9.442], [6.332, 1.3, 5.11], [4.429, 1.605, 11.517], [5.314, 8.679, 8.318], [4.929, 1.329, 5.964], [5.933, 3.017, 13.023], [7.482, 4.001, 10.378], [1.016, 1.668, 15.845], [9.841, 3.925, 6.837], [8.191, 2.852, 11.265], [8.71, 1.384, 11.524], [1.252, 3.49, 11.403], [1.359, 10.039, 5.357], [8.41, 9.022, 7.304], [3.289, 8.158, 5.537], [5.456, 6.79, 6.333], [9.957, 6.744, 12.66], [3.045, 9.826, 7.55], [9.927, 9.384, 6.875], [4.57, 6.654, 9.937], [8.284, 3.799, 7.299], [2.21, 1.377, 10.143], [2.345, 2.511, 15.575], [10.483, 0.13, 6.002], [9.508, 0.242, 14.233], [7.74, 1.018, 5.884], [6.879, 6.454, 7.028], [4.402, 2.863, 6.044], [0.426, 1.409, 6.872], [10.222, 1.357, 10.955], [3.821, 6.833, 6.316], [3.861, 0.31, 5.274], [5.894, 3.616, 10.408], [1.919, 7.859, 14.651], [8.003, 7.577, 6.699], [0.567, 2.962, 7.263], [3.082, 6.84, 7.794], [0.916, 2.295, 10.328], [7.867, 2.301, 6.871], [8.279, 9.181, 8.896], [9.19, 0.723, 5.131], [6.716, 6.516, 8.647], [3.444, 5.372, 5.69], [4.472, 10.071, 8.323], [1.948, 3.514, 6.689], [7.908, 8.083, 13.2], [4.189, 10.264, 9.871], [2.856, 9.693, 5.919], [10.228, 9.454, 13.475], [7.805, 5.35, 11.174], [3.508, 5.83, 9.008], [6.599, 8.344, 10.639], [5.524, 6.891, 14.625], [8.104, 3.951, 8.891], [0.556, 2.949, 8.881], [3.469, 4.04, 6.639], [0.215, 1.311, 14.513], [7.447, 10.14, 6.666], [8.554, 1.083, 13.154], [5.048, 3.044, 11.671], [2.746, 10.16, 12.179], [2.349, 4.672, 11.552], [3.836, 4.119, 11.984], [3.98, 4.497, 8.144], [5.157, 0.792, 7.497], [2.393, 5.394, 10.092], [7.69, 0.288, 10.88], [3.312, 0.524, 11.02], [7.414, 4.981, 6.603], [7.951, 9.248, 10.433], [9.319, 8.786, 11.137], [7.501, 7.095, 18.882], [5.594, 8.485, 14.836], [7.695, 1.572, 18.661], [4.094, 2.704, 17.375], [4.049, 6.208, 14.721], [8.676, 5.836, 17.604], [3.856, 0.148, 16.825], [9.264, 0.318, 18.439], [6.102, 5.641, 18.612], [9.384, 2.736, 19.252], [2.348, 9.611, 22.881], [5.839, 8.111, 19.284], [2.346, 2.927, 21.356], [2.248, 3.906, 17.225], [5.846, 8.176, 21.361], [6.971, 2.698, 14.706], [4.096, 6.773, 20.875], [5.841, 2.726, 19.224], [9.348, 9.608, 22.886], [7.596, 9.295, 21.069], [2.346, 1.551, 22.828], [4.145, 8.176, 17.217], [5.979, 0.824, 15.21], [4.098, 0.262, 22.453], [2.37, 9.247, 17.448], [8.136, 5.854, 13.04], [2.347, 6.802, 22.831], [0.597, 9.295, 21.066], [0.6, 6.774, 20.875], [8.637, 10.367, 15.483], [0.596, 4.045, 21.063], [5.847, 2.928, 21.356], [7.598, 0.261, 22.454], [2.344, 4.36, 22.882], [7.595, 6.775, 20.875], [0.866, 5.042, 18.209], [4.096, 1.524, 20.872], [7.597, 5.511, 22.454], [0.599, 1.523, 20.87], [9.347, 2.927, 21.355], [9.337, 7.828, 19.306], [5.848, 4.356, 22.885], [6.044, 0.318, 18.236], [4.096, 5.511, 22.457], [7.598, 1.523, 20.871], [5.664, 9.838, 16.432], [0.598, 5.511, 22.454], [9.347, 6.798, 22.829], [0.491, 1.342, 18.732], [4.097, 4.045, 21.068], [0.347, 2.64, 17.029], [9.347, 8.177, 21.36], [2.392, 7.727, 19.141], [4.1, 9.298, 21.064], [9.347, 1.547, 22.824], [9.162, 6.744, 15.075], [2.348, 8.178, 21.359], [4.097, 1.265, 18.711], [0.598, 0.262, 22.452], [0.665, 8.199, 17.249], [4.294, 6.838, 18.689], [2.358, 0.043, 18.988], [5.846, 9.605, 22.89], [7.643, 8.229, 17.066], [9.348, 4.358, 22.883], [2.251, 2.661, 19.08], [5.671, 3.966, 17.474], [6.423, 6.2, 15.868], [0.536, 6.884, 18.695], [5.848, 1.545, 22.823], [7.598, 4.045, 21.066], [5.844, 6.796, 22.831], [9.676, 4.028, 17.786], [2.299, 6.283, 14.437], [9.459, 9.532, 16.972], [4.904, 4.58, 13.748], [1.732, 5.261, 15.659], [8.067, 6.722, 16.236], [1.726, 9.298, 13.28], [6.114, 6.168, 13.332], [5.489, 3.724, 15.474], [3.777, 5.184, 17.696], [8.171, 4.208, 14.209], [6.731, 9.467, 13.632], [7.395, 2.816, 17.055], [2.026, 5.682, 12.788], [4.148, 1.825, 15.581], [1.103, 0.321, 16.778]]}, "structure_after_r2SCAN": {"cell_angstrom": [10.5, 10.5, 28.0], "elements": "Si Si O O O Si O Si Si O O Si O O Si O O O O O O Si O O Si Si Si Si O O O Si O O O O Si O Si O O O O O Si O O O Si O O Si O Si O O Si O O O Si O Si O O O O O Si O Si O Hf O Hf O O O O O O O O O Hf Hf Hf Hf O O O O O O O Hf Hf Hf O O O O O Hf Hf O O O O Hf O Hf O O O Hf O Hf Hf O Hf O O Hf O O O O Hf Hf Hf O Hf O O O O O Hf O Hf O O O Li V Li Li O V Li O O O O Li O O Li O", "tags": "1101001110111000010010110100001001100010000000110111110001011111001110111111111111212121212221121122212222212222121221221212122121211121211112221111111111111111", "positions_angstrom": [[9.332, 8.393, 12.742], [5.793, 7.593, 9.439], [6.332, 1.3, 5.11], [4.463, 1.65, 11.513], [5.314, 8.679, 8.318], [4.929, 1.329, 5.964], [5.903, 3.13, 13.037], [7.476, 4.054, 10.372], [0.915, 1.948, 15.893], [9.841, 3.925, 6.837], [8.185, 2.911, 11.264], [8.69, 1.435, 11.508], [1.219, 3.505, 11.399], [1.359, 10.039, 5.357], [8.41, 9.022, 7.304], [3.289, 8.158, 5.537], [5.456, 6.79, 6.333], [9.869, 6.878, 12.783], [3.045, 9.826, 7.55], [9.927, 9.384, 6.875], [4.568, 6.655, 9.939], [8.284, 3.799, 7.299], [2.215, 1.394, 10.18], [2.256, 2.777, 15.642], [10.483, 0.13, 6.002], [9.462, 0.425, 14.275], [7.74, 1.018, 5.884], [6.879, 6.454, 7.028], [4.402, 2.863, 6.044], [0.426, 1.409, 6.872], [10.204, 1.376, 10.947], [3.821, 6.833, 6.316], [3.861, 0.31, 5.274], [5.886, 3.68, 10.412], [1.762, 7.96, 14.476], [8.003, 7.577, 6.699], [0.567, 2.962, 7.263], [3.082, 6.84, 7.794], [0.908, 2.302, 10.325], [7.867, 2.301, 6.871], [8.279, 9.181, 8.896], [9.19, 0.723, 5.131], [6.716, 6.516, 8.647], [3.444, 5.372, 5.69], [4.472, 10.071, 8.323], [1.948, 3.514, 6.689], [7.802, 8.254, 13.223], [4.206, 10.294, 9.87], [2.856, 9.693, 5.919], [10.142, 9.592, 13.56], [7.774, 5.404, 11.196], [3.508, 5.833, 9.001], [6.598, 8.36, 10.633], [5.392, 7.023, 14.709], [8.104, 3.951, 8.891], [0.556, 2.949, 8.881], [3.469, 4.04, 6.639], [0.19, 1.491, 14.541], [7.447, 10.14, 6.666], [8.533, 1.189, 13.14], [5.036, 3.107, 11.67], [2.832, 10.182, 12.202], [2.311, 4.69, 11.522], [3.799, 4.157, 11.964], [3.98, 4.497, 8.144], [5.157, 0.792, 7.497], [2.369, 5.411, 10.069], [7.673, 0.337, 10.86], [3.348, 0.558, 11.024], [7.414, 4.981, 6.603], [7.938, 9.287, 10.43], [9.295, 8.872, 11.19], [7.381, 7.393, 18.938], [5.494, 8.62, 14.93], [7.591, 1.893, 18.713], [4.013, 3.029, 17.421], [3.907, 6.36, 14.7], [8.521, 6.118, 17.662], [3.773, 0.442, 16.93], [9.168, 0.645, 18.529], [5.976, 5.939, 18.705], [9.282, 3.08, 19.305], [2.248, 9.938, 22.939], [5.728, 8.418, 19.344], [2.246, 3.254, 21.414], [2.144, 4.223, 17.237], [5.745, 8.503, 21.419], [6.882, 2.856, 14.754], [3.996, 7.1, 20.933], [5.748, 3.057, 19.269], [9.247, 9.934, 22.944], [7.495, 9.622, 21.126], [2.245, 1.878, 22.886], [4.036, 8.471, 17.298], [5.881, 1.003, 15.271], [3.998, 0.589, 22.511], [2.289, 9.584, 17.584], [8.06, 5.958, 13.057], [2.246, 7.128, 22.889], [0.496, 9.621, 21.123], [0.499, 7.1, 20.932], [8.602, 10.686, 15.569], [0.496, 4.371, 21.121], [5.746, 3.255, 21.414], [7.497, 0.587, 22.512], [2.244, 4.686, 22.94], [7.494, 7.102, 20.933], [0.769, 5.376, 18.239], [3.995, 1.85, 20.93], [7.496, 5.838, 22.512], [0.498, 1.85, 20.928], [9.246, 3.254, 21.413], [9.23, 8.133, 19.353], [5.747, 4.683, 22.943], [5.977, 0.619, 18.274], [3.996, 5.838, 22.514], [7.497, 1.85, 20.929], [5.562, 10.047, 16.509], [0.497, 5.837, 22.511], [9.246, 7.125, 22.886], [0.385, 1.687, 18.786], [3.996, 4.372, 21.125], [0.224, 2.946, 17.046], [9.246, 8.504, 21.418], [2.292, 8.05, 19.223], [3.999, 9.624, 21.122], [9.246, 1.874, 22.882], [8.967, 6.934, 15.131], [2.247, 8.504, 21.416], [4.021, 1.598, 18.751], [0.497, 0.589, 22.51], [0.606, 8.512, 17.298], [4.188, 7.124, 18.752], [2.276, 0.37, 19.114], [5.746, 9.932, 22.948], [7.466, 8.496, 17.1], [9.247, 4.684, 22.941], [2.145, 2.99, 19.121], [5.583, 4.291, 17.459], [6.222, 6.333, 16.02], [0.441, 7.208, 18.746], [5.747, 1.872, 22.881], [7.497, 4.372, 21.124], [5.743, 7.123, 22.888], [9.571, 4.348, 17.798], [2.161, 6.398, 14.364], [9.352, 9.818, 17.059], [4.827, 4.711, 13.72], [1.569, 5.465, 15.651], [7.881, 6.958, 16.29], [1.626, 9.413, 13.182], [6.066, 6.298, 13.453], [5.389, 3.895, 15.468], [3.675, 5.503, 17.702], [8.114, 4.343, 14.26], [6.476, 9.527, 13.533], [7.298, 3.109, 17.093], [1.954, 5.702, 12.748], [4.056, 2.1, 15.642], [1.022, 0.65, 16.898]]}, "run_times": ["melt and quench of 2 cells with the learned potential PET-MAD, 64 runs (160 atoms): 2,052 to 5,844 s each on 4 vCPUs (AMD EPYC, Intel Xeon).", "r²SCAN relaxation, 127 runs (160 atoms): 99 to 671 s each on 16 vCPUs (AMD EPYC, Intel Xeon).", "HSE06 single point, 4 runs (160 atoms): 463 to 882 s each on 16 vCPUs (AMD EPYC, Intel Xeon)."]}